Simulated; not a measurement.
{"formula": "B6P", "space_group": "R-3m", "property": "Seebeck coefficient against doping and temperature", "of": {"carriers": "electrons"}, "method": {"name": "Boltzmann equation at a constant relaxation time, on HSE06's bands with spin–orbit coupling, as our own script fitted them to its levels and r²SCAN's", "program": "The DFT code and BoltzTraP2 26.3.1"}, "notes": ["BoltzTraP2 interpolated the bands from 374 k-points that symmetry leaves distinct, and misses further points near the edges by about 3 meV.", "Each mass is that of one parabolic band with as many electrons and the same conductivity or Seebeck coefficient.", "The values without an axis are for grains of all orientations side by side.", "While one sign of carrier conducts, the coefficient depends on how the relaxation time changes with energy, and not on its length. The second set of values has scattering in proportion to the density of states, which in doped crystals missed measurements by more, nearly always falling short, and sometimes had the wrong sign.", "The highest power factor is sought among the dopings of 10¹⁷ to 10²¹ per cm³ that give the coefficient the carriers' own sign, and leave the Fermi level within 0.5 eV of the gap.", "Doping only moves the Fermi level in the static crystal's bands, which is crude at 10²¹ per cm³. Phonon drag and polarons are left out, and whether the crystal can be so doped or so heated isn't calculated.", "The remaining notes are on the crystal's structure and ground state.", "The gap in r²SCAN is typically 20 to 30% too narrow, by our tests."], "caution": "Some of these results are doubtful; see the notes after them.", "values": {"net_doping_per_cm3": [1e+18, 1e+19, 1e+20, 1e+21], "seebeck_coefficient_microvolt_per_K": {"300 K": [-484, -289, -117, -31], "600 K": [-576, -379, -191, -64], "900 K": [-632, -434, -242, -94]}, "seebeck_coefficient_with_scattering_by_density_of_states_microvolt_per_K": {"300 K": [-434, -242, -83, -5], "600 K": [-524, -328, -145, -15], "900 K": [-575, -377, -186, -34]}, "seebeck_coefficient_by_axis_microvolt_per_K": {"a": {"300 K": [-484, -289, -117, -29], "600 K": [-575, -377, -190, -59], "900 K": [-629, -431, -239, -88]}, "c": {"300 K": [-485, -290, -118, -33], "600 K": [-577, -380, -192, -68], "900 K": [-635, -437, -245, -100]}}, "conductivity_over_relaxation_time_1e18_per_ohm_m_s": {"300 K": [0.078, 0.78, 7.6, 65], "600 K": [0.075, 0.75, 7.4, 63], "900 K": [0.072, 0.72, 7.1, 61]}, "conductivity_over_relaxation_time_by_axis_1e18_per_ohm_m_s": {"a": {"300 K": [0.06, 0.6, 5.8, 48], "600 K": [0.057, 0.57, 5.6, 46], "900 K": [0.054, 0.54, 5.3, 44]}, "c": {"300 K": [0.11, 1.1, 11, 99], "600 K": [0.11, 1.1, 11, 97], "900 K": [0.11, 1.1, 11, 95]}}, "fermi_level_above_the_conduction_band_bottom_eV": {"300 K": [-0.08, -0.02, 0.07, 0.35], "600 K": [-0.22, -0.1, 0.05, 0.34], "900 K": [-0.38, -0.2, 0.0, 0.32]}, "conductivity_mass_in_electron_masses": {"300 K": [0.36, 0.36, 0.37, 0.43], "600 K": [0.37, 0.38, 0.38, 0.45], "900 K": [0.39, 0.39, 0.4, 0.46]}, "seebeck_mass_in_electron_masses": {"300 K": [0.93, 0.93, 0.94, 1.0], "600 K": [0.95, 0.95, 0.96, 1.1], "900 K": [0.98, 0.98, 0.99, 1.1]}, "highest_power_factor_over_relaxation_time_1e10_W_per_m_K2_s": {"300 K": 11, "600 K": 29, "900 K": 55}, "doping_at_that_power_factor_per_cm3": {"300 K": 8e+19, "600 K": 2e+20, "900 K": 6e+20}, "seebeck_coefficient_at_that_power_factor_microvolt_per_K": {"300 K": -129, "600 K": -132, "900 K": -122}, "gap_of_these_bands_eV": 3.22}, "structure": {"cell": {"a": 5.98, "c": 11.829}, "sites": [["B", "18h", 0.1046, 0.8954, 0.3826], ["B", "18h", 0.1555, 0.8445, 0.5284], ["P", "6c", 0, 0, 0.0949]], "relaxed_in": "r²SCAN", "starting_structure": "a calculated one from the Materials Project"}, "ground_state": {"method": "r²SCAN", "program": "dft", "energy_above_hull_meV_per_atom": 0, "magnetic_order": "none"}, "notes_on_the_results": {"notes": ["The bands are r²SCAN's, corrected by a fit to HSE06's own levels at 58 k-points. Near the edges the fit misses a point that is left out of it by about 2 meV, on average.", "The bands have a gap of 3.22 eV, against a gap of 2.67 eV in r²SCAN with spin–orbit coupling.", "Within 0.3 eV of their bottom, the conduction bands have minima at the zone-boundary point k = (0.5, 0, 0.5) (3 valleys). Here k is in the reciprocal axes of the conventional cell. Valleys with a barrier of under 15 meV between them count as one."], "on_the_method": {"known_error": "In our only tests with gaps over 1 eV in r²SCAN, on three oxides and TiCoSb, whose gaps reach 2.2 eV, it fell short of all 14 measured coefficients, typically by a third."}}, "run_times": {"this_property": ["r²SCAN+SOC single point with band energies, 6 runs (14 atoms, 80 k-points): from 5 s (bands at 10 k-points) to 20 s (bands at 213 k-points) on 16 vCPUs (AMD EPYC), summing to 66 s.", "Gaussian-process model of a hybrid's correction to the bands, 3 runs: 1 to 2 s each on 4 vCPUs (AMD EPYC), summing to 5 s.", "HSE06+SOC single point with band energies, 2 runs (14 atoms, 50 k-points, light settings): 41 s (bands at 20 k-points) and 53 s (bands at 28 k-points) on 16 vCPUs (AMD EPYC).", "BoltzTraP2, band interpolation and Boltzmann transport (14 atoms, 6 bands, 374 irreducible k-points): 8 s on 4 vCPUs (AMD EPYC).", "BoltzTraP2, band interpolation and search for valleys (14 atoms, 6 bands, 374 irreducible k-points): 5 s on 4 vCPUs (AMD EPYC).", "Together these used 44 vCPU-minutes."]}}